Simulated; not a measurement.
{"formula": "TlBaBr3", "space_group": "Cmcm", "property": "band gap", "method": {"name": "HSE06, without phonons or spin–orbit coupling, but for the values that name the coupling", "program": "dft", "known_error": "In our tests on ten halides of Tl or Pb, HSE06 without spin–orbit coupling missed the measured gap by 0.3 eV on average, either way."}, "notes": ["The change that spin–orbit coupling makes to the gap is from HSE06 made self-consistent with it.", "In our tests on five halides of Tl or Pb, HSE06's gap with the coupling was 0.4 to 1.0 eV narrower than the measured one.", "Coordinates of k are in the reciprocal axes of the conventional cell."], "structure": {"cell": {"a": 4.656, "b": 14.193, "c": 11.453}, "sites": [["Tl", "4c", 0, 0.2466, 0.25], ["Ba", "4a", 0, 0, 0], ["Br", "4c", 0, 0.906, 0.25], ["Br", "8f", 0, 0.3541, 0.5635]], "relaxed_in": "r²SCAN+rVV10", "starting_structure": "a calculated one from the Alexandria database"}, "values": {"band_gap_eV": 4.42, "gap_type": "indirect", "valence_top_at": "Γ", "conduction_bottom_at": "zone-boundary point k = (0, 1, 0)", "least_direct_gap_eV": 4.66, "least_direct_gap_at": "zone-boundary point k = (0, 1, 0)", "band_gap_with_spin_orbit_eV": 4.18, "least_direct_gap_with_spin_orbit_eV": 4.42}, "ground_state": {"method": "r²SCAN+rVV10", "program": "dft", "energy_above_hull_meV_per_atom": 87, "band_gap_eV": 3.89, "band_gap_with_spin_orbit_eV": 3.64, "magnetic_order": "none"}, "run_times": {"this_property": ["HSE06 single point with band energies (10 atoms, 12 k-points, bands at 4 k-points): 31 s on 16 vCPUs (Intel Xeon).", "HSE06 single point (10 atoms, 12 k-points): 11 s on 16 vCPUs (Intel Xeon).", "HSE06+SOC single point (10 atoms, 12 k-points): 43 s on 16 vCPUs (Intel Xeon).", "Together these used 23 vCPU-minutes."]}}